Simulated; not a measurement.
{"formula": "Ba2Sc2Bi2As", "space_group": "I4/mmm", "property": "plasma frequency and Fermi velocity", "method": {"name": "r²SCAN+rVV10", "program": "The DFT code and BoltzTraP2 26.3.1", "known_error": "In our tests on 28 metals, its plasma frequencies missed the measured ones by 13% in the median and were mostly too high, most of all in the magnets Fe and FeSn, at 1.7 and 2.6 times the measured."}, "notes": ["BoltzTraP2 interpolated the bands from 625 irreducible k-points. The sums over the Fermi surface are at 300 K, without spin–orbit coupling. The plasma frequency is Drude's, unscreened. All electrons are taken to have one mean free path λ, which isn't calculated. Correlations that make electrons heavier are left out."], "values": {"plasma_frequency_eV": 1.95, "rms_fermi_velocity_1e5_m_per_s": 2.24, "resistivity_times_mean_free_path_1e-16_ohm_m2": 35.2, "lowest_plasma_frequency_eV": 1.24, "highest_plasma_frequency_eV": 2.22, "resistivity_times_mean_free_path_along_best_axis_1e-16_ohm_m2": 28.8, "resistivity_times_mean_free_path_along_worst_axis_1e-16_ohm_m2": 62.9}, "structure": {"cell": {"a": 5.085, "c": 17.889}, "sites": [["Ba", "4e", 0, 0, 0.1749], ["Sc", "4c", 0, 0.5, 0], ["Bi", "4e", 0, 0, 0.3825], ["As", "2a", 0, 0, 0]], "relaxed_in": "r²SCAN+rVV10", "starting_structure": "a calculated one from the Alexandria database"}, "ground_state": {"method": "r²SCAN+rVV10", "program": "dft", "energy_above_hull_meV_per_atom": 66, "magnetic_order": "none"}, "notes_on_the_results": {"notes": ["The plasma frequency is 2.22 eV in the ab plane and 1.24 along c, with a root mean square of 1.95. On their own k-mesh, these sums have 0.96 states per eV and atom at the Fermi level.", "The resistivity times λ is 28.8 × 10⁻¹⁶ Ω m² in the ab plane and 62.9 along c, with a harmonic mean of 35.2."]}, "run_times": {"this_property": ["r²SCAN+rVV10 single point with band energies (7 atoms, 243 k-points, bands at 46 k-points): 21 s on 4 vCPUs (AMD EPYC).", "r²SCAN+rVV10 single point with band energies, 6 runs (7 atoms, 243 k-points): from 8 s (bands at 100 k-points) to 16 s (bands at 625 k-points) on 16 vCPUs (AMD EPYC), summing to 75 s.", "BoltzTraP2, band interpolation and Boltzmann transport, 4 runs (7 atoms, 7 bands): from 3 s (46 irreducible k-points) to 6 s (625 irreducible k-points) on 4 vCPUs (AMD EPYC), summing to 17 s.", "Together these used 23 vCPU-minutes."]}}